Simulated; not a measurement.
{"formula": "C10H18O4Pb", "space_group": "P-1", "property": "Seebeck coefficient against doping and temperature", "of": {"carriers": "electrons"}, "method": {"name": "Boltzmann equation at a constant relaxation time, on HSE06's bands with spin–orbit coupling, as our own script fitted them to its levels and r²SCAN's", "program": "The DFT code and BoltzTraP2 26.3.1", "known_error": "In our only tests with gaps over 1 eV in r²SCAN, on three oxides and TiCoSb, whose gaps reach 2.2 eV, it fell short of all 14 measured coefficients, typically by a third. Our checks add no k-points between the lines that a note describes, so a value can occasionally be off by several times what they show, above all where many bands cross near an edge, as in a supercell."}, "notes": ["Each mass is that of one parabolic band with as many electrons and the same conductivity or Seebeck coefficient.", "While one sign of carrier conducts, the coefficient depends on how the relaxation time changes with energy, and not on its length. The second set of values has scattering in proportion to the density of states, which in doped crystals missed measurements by more, nearly always falling short, and sometimes had the wrong sign.", "The highest power factor is sought among the dopings of 10¹⁷ to 10²¹ per cm³ that give the coefficient the carriers' own sign, and leave the Fermi level within 0.5 eV of the gap.", "Doping only moves the Fermi level in the static crystal's bands, which is crude at 10²¹ per cm³. Phonon drag and polarons are left out, and whether the crystal can be so doped or so heated isn't calculated.", "The remaining notes are on the crystal's structure and ground state.", "The gap in r²SCAN+rVV10 is typically 20 to 30% too narrow, by our tests.", "With spin–orbit coupling a gap in r²SCAN+rVV10 is usually too narrow, so it needn't be nearer the real one than the gap without."], "caution": "Some of these results are doubtful; see the notes after them.", "structure": {"cell": {"a": 4.59, "b": 7.12, "c": 17.781, "alpha": 91.51, "beta": 95.51, "gamma": 90.38}, "sites": [["Pb", "2i", 0.2229, 0.2568, 0.0411], ["H", "2i", 0.0365, 0.7001, 0.4895], ["H", "2i", 0.0747, 0.1305, 0.3128], ["H", "2i", 0.1436, 0.13, 0.458], ["H", "2i", 0.1422, 0.8556, 0.2275], ["H", "2i", 0.2017, 0.3621, 0.3155], ["H", "2i", 0.2127, 0.5406, 0.6092], ["H", "2i", 0.1772, 0.863, 0.3721], ["H", "2i", 0.2631, 0.3662, 0.4616], ["H", "2i", 0.2683, 0.5365, 0.7553], ["H", "2i", 0.2633, 0.6212, 0.2295], ["H", "2i", 0.2662, 0.2658, 0.6966], ["H", "2i", 0.3354, 0.7743, 0.6114], ["H", "2i", 0.3214, 0.6346, 0.3769], ["H", "2i", 0.3278, 0.3011, 0.8445], ["H", "2i", 0.4102, 0.7617, 0.7552], ["H", "2i", 0.3996, 0.0363, 0.6993], ["H", "2i", 0.4185, 0.0584, 0.8413], ["H", "2i", 0.4818, 0.1757, 0.5761], ["C", "2i", 0.0024, 0.2766, 0.3155], ["C", "2i", 0.0687, 0.2755, 0.4587], ["C", "2i", 0.0786, 0.7268, 0.8281], ["C", "2i", 0.1381, 0.6866, 0.6114], ["C", "2i", 0.2034, 0.6842, 0.7544], ["C", "2i", 0.2829, 0.7668, 0.0883], ["C", "2i", 0.3378, 0.7678, 0.2295], ["C", "2i", 0.3797, 0.7829, 0.3727], ["C", "2i", 0.4679, 0.1838, 0.6982], ["C", "2i", 0.4925, 0.7989, 0.1582], ["O", "2i", 0.1741, 0.6056, 0.0742], ["O", "2i", 0.1779, 0.2098, 0.1728], ["O", "2i", 0.215, 0.9027, 0.0452], ["O", "2i", 0.2282, 0.6958, 0.8904]], "relaxed_in": "r²SCAN+rVV10", "starting_structure": "a measured one from the Crystallography Open Database"}, "values": {"net_doping_per_cm3": [1e+18, 1e+19, 1e+20, 1e+21], "seebeck_coefficient_microvolt_per_K": {"300 K": [-660, -461, -260, -48], "600 K": [-697, -498, -299, -97], "900 K": [-721, -523, -324, -122]}, "seebeck_coefficient_with_scattering_by_density_of_states_microvolt_per_K": {"300 K": [-686, -487, -285, -42], "600 K": [-697, -498, -297, -76], "900 K": [-712, -514, -314, -104]}, "seebeck_coefficient_by_axis_microvolt_per_K": {"best conducting": {"300 K": [-661, -462, -261, -44], "600 K": [-693, -494, -294, -88], "900 K": [-715, -516, -317, -112]}, "second": {"300 K": [-645, -446, -249, -114], "600 K": [-748, -549, -353, -174], "900 K": [-785, -586, -388, -188]}, "third": {"300 K": [null, null, null, null], "600 K": [null, null, null, null], "900 K": [null, null, null, null]}}, "conductivity_over_relaxation_time_1e18_per_ohm_m_s": {"300 K": [0.0045, 0.045, 0.44, 3.6], "600 K": [0.0037, 0.037, 0.37, 3.0], "900 K": [0.0031, 0.03, 0.3, 2.5]}, "conductivity_over_relaxation_time_by_axis_1e18_per_ohm_m_s": {"best conducting": {"300 K": [0.013, 0.13, 1.2, 10], "600 K": [0.01, 0.1, 1.0, 8.2], "900 K": [0.0083, 0.082, 0.81, 6.6]}, "second": {"300 K": [0.00085, 0.0084, 0.08, 0.68], "600 K": [0.00082, 0.0082, 0.081, 0.91], "900 K": [0.00088, 0.0088, 0.089, 0.95]}, "third": {"300 K": [null, null, null, null], "600 K": [null, null, null, null], "900 K": [null, null, null, null]}}, "fermi_level_above_the_conduction_band_bottom_eV": {"300 K": [-0.16, -0.1, -0.03, 0.08], "600 K": [-0.34, -0.22, -0.1, 0.06], "900 K": [-0.54, -0.36, -0.18, 0.03]}, "conductivity_mass_in_electron_masses": {"300 K": [6.3, 6.3, 6.4, 7.8], "600 K": [7.5, 7.6, 7.7, 9.3], "900 K": [9.2, 9.2, 9.4, 11]}, "seebeck_mass_in_electron_masses": {"300 K": [3.6, 3.6, 3.4, 1.6], "600 K": [2.4, 2.4, 2.3, 1.7], "900 K": [1.9, 1.9, 1.9, 1.5]}, "highest_power_factor_over_relaxation_time_1e10_W_per_m_K2_s": {"300 K": 3.4, "600 K": 4.4, "900 K": 4.7}, "doping_at_that_power_factor_per_cm3": {"300 K": 2e+20, "600 K": 3e+20, "900 K": 4e+20}, "seebeck_coefficient_at_that_power_factor_microvolt_per_K": {"300 K": -188, "600 K": -190, "900 K": -193}, "gap_of_these_bands_eV": 5.26}, "ground_state": {"method": "r²SCAN+rVV10", "program": "dft", "energy_above_hull_meV_per_atom": 60, "magnetic_order": "none"}, "notes_on_the_results": {"notes": ["The electrons are so heavy that they may hop rather than move in bands, which the calculation assumes.", "The bands are r²SCAN's, corrected by a fit to HSE06's own levels at 36 k-points. Near the edges the fit misses a point that is left out of it by about 2 meV, on average.", "The bands have a gap of 5.26 eV, against a gap of 4.38 eV in r²SCAN with spin–orbit coupling.", "The sums count the calculated bands' states within 1.2 eV of the band edges, with BoltzTraP2's limit on the Fermi function's argument (fd._FD_XMAX) set to 60. For the second set, our script finds the mean squared velocity at each energy in bins of 0.005 meV, on up to eight randomly shifted k-meshes.", "BoltzTraP2 interpolated the bands from 1,668 k-points that symmetry leaves distinct, and misses further points near the edges by about 1 meV. The crystal's lattice planes lie up to 17.7 Å apart, so each k-point near a band edge was put on a line of 16 across the zone, at right angles to those planes. As a check, the sums were repeated with lines of half as many, and with a Fourier series that is smoother from one line to the next, each time with other random shifts. That changes the given tables of Seebeck coefficients and conductivities by 4% or less, with a coefficient's size taken as at least 86 μV/K and at most 500. The values along an axis are null wherever it conducts under 2% as well as the best, since the fit's errors of a few meV can exceed the bands' own dispersion along it.", "The values without an axis are for grains of all orientations side by side. In so low a symmetry the axes are the conductivity's principal ones, which are found anew at each doping and temperature. It can conduct under 5% as well along the third as it does at best, so the coefficient there is of little use.", "The remaining notes are on the crystal's structure and ground state.", "Its volume ends 5% smaller than in the measured structure from which it began. The calculation leaves out thermal and zero-point expansion."]}, "run_times": {"this_property": ["r²SCAN single point, 2 runs (66 atoms): 10 s (16 k-points) and 28 s (80 k-points) on 16 vCPUs (AMD EPYC).", "r²SCAN single point with band energies, 2 runs (66 atoms, 16 k-points): 23 s (bands at 45 k-points) and 29 s (bands at 67 k-points) on 16 vCPUs (AMD EPYC).", "r²SCAN+SOC single point with band energies, 6 runs (66 atoms, 16 k-points): from 29 s (bands at 6 k-points) to 3.8 min (bands at 57 k-points) on 16 vCPUs (Intel Xeon), summing to 9.7 min.", "Gaussian-process model of a hybrid's correction to the bands, 3 runs: 1 s each on 4 vCPUs (AMD EPYC), summing to 3 s.", "HSE06+SOC single point with band energies, 4 runs (66 atoms, 8 k-points, light settings): from 2.3 min to 4.1 min (both of those: bands at 6 k-points) on 32 vCPUs (Intel Xeon), summing to 13 min.", "r²SCAN+SOC single point with band energies, 20 runs (66 atoms, 16 k-points): from 89 s (bands at 75 k-points) to 4.5 min (bands at 74 k-points) on 16 vCPUs (Intel Xeon), summing to 47 min.", "BoltzTraP2, band interpolation and Boltzmann transport, 3 runs (66 atoms, 11 bands): from 17 s (836 irreducible k-points) to 99 s (1,668 irreducible k-points) on 4 vCPUs (AMD EPYC), summing to 3.4 min.", "Together these used 23 vCPU-hours."]}}